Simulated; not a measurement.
{"formula": "TlAgSe", "space_group": "Pnma", "property": "electronic permittivity and Born charges", "method": {"name": "HSE06 perturbation theory, with the ions held, on the structure from r²SCAN", "program": "dft", "known_error": "In our tests of HSE06 on 19 crystals without moments, the electronic permittivity was typically 2% from the measured one, and at worst 35% too low."}, "notes": ["The indices and the reflectance, at normal incidence, hold well below the gap and above the vibrations, and the polarisability is by Clausius and Mossotti's relation. A single permittivity is a mean over directions, and the single index and the reflectance follow from the mean electronic permittivity. The principal indices are listed lowest first, and the birefringence is their spread.", "Tensors have x along a and y in the plane of a and b, and a Born tensor is that of the atom at its site's listed position, with a row for each direction of the field.", "The structure's stability wasn't tested in HSE06.", "The values leave out spin–orbit coupling.", "The remaining notes are on the crystal's structure and ground state.", "r²SCAN puts Cu's and Ag's filled d levels too high, so such a compound's gap is typically 0.6 to 1.1 eV too narrow, and can close.", "With spin–orbit coupling a gap in r²SCAN is usually too narrow, so it needn't be nearer the real one than the gap without."], "caution": "Some of these results are doubtful; see the notes after them.", "values": {"electronic_permittivity": 12.1, "refractive_index": 3.48, "principal_refractive_indices": [3.366, 3.47, 3.592], "birefringence": 0.226, "reflectance_below_the_gap": 0.306, "electronic_polarisability_Å3_per_formula_unit": 14.0, "electronic_permittivity_tensor": [[12.0, 0, 0], [0, 12.9, 0], [0, 0, 11.3]], "born_charges_e": [{"site": "Tl", "mean": 2.33, "tensor": [[2.4, 0, 0.03], [0, 2.47, 0], [0.01, 0, 2.13]]}, {"site": "Ag", "mean": 1.2, "tensor": [[0.99, 0, 0.42], [0, 1.48, 0], [0.25, 0, 1.12]]}, {"site": "Se", "mean": -3.53, "tensor": [[-3.39, 0, 0.01], [0, -3.95, 0], [-0.05, 0, -3.25]]}]}, "structure": {"cell": {"a": 8.419, "b": 4.67, "c": 7.559}, "sites": [["Tl", "4c", 0.0035, 0.25, 0.181], ["Ag", "4c", 0.3268, 0.25, 0.9155], ["Se", "4c", 0.1812, 0.25, 0.6016]], "relaxed_in": "r²SCAN", "starting_structure": "a calculated one from the Materials Project"}, "ground_state": {"method": "r²SCAN", "program": "dft", "energy_above_hull_meV_per_atom": 0, "magnetic_order": "none"}, "notes_on_the_results": {"notes": ["Those differ slightly, which adds to the error of any difference between the runs, and can by itself fail a check.", "The field's first k-mesh was too coarse, so HSE06's response is from a finer one.", "Where the gap without exact exchange is narrow or closed, as it is here, HSE06's electronic permittivity can be far off."]}, "run_times": {"this_property": ["HSE06 single point (12 atoms, 45 k-points): 23 s on 16 vCPUs (AMD EPYC).", "HSE06 DFPT permittivity and Born charges with their ground state (12 atoms, 45 k-points): 20 min on 32 vCPUs (AMD EPYC).", "r²SCAN DFPT permittivity and Born charges with their ground state (12 atoms, 45 k-points): 1.8 min on 16 vCPUs (AMD EPYC).", "r²SCAN DFPT permittivity and Born charges with their ground state (12 atoms, 90 k-points, 360-point k-mesh for the density and further k-points of its own for the field's response): 2.2 min on 16 vCPUs (AMD EPYC).", "HSE06 DFPT permittivity and Born charges with their ground state (12 atoms, 108 k-points, further k-points of its own for the field's response): 7.0 min on 32 vCPUs (AMD EPYC).", "Together these used 15 vCPU-hours."]}}